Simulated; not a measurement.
{"formula": "Tl", "space_group": "P6_3/mmc", "property": "relaxed structure and ground state", "method": {"name": "optB86b-vdW", "program": "VASP 6.6.1", "in_general": "The crystal is relaxed with density functional theory in VASP, a plane-wave PAW code, using optB86b-vdW, a nonlocal van der Waals functional, with spin. DFT starts from a learned potential's guess (PET-MAD or PET-OMat) where that lies near the starting structure, and from the starting structure too where the guess goes far. A few collinear magnetic orders are tried wherever a moment survives, and the relaxation keeps the starting symmetry unless such an order lowers it. All this is at 0 K, for perfectly ordered crystals, without zero-point energy, spin–orbit coupling or a Hubbard U. VASP gives the energies, forces and stresses, and our own optimiser moves the atoms and the cell, with the stress corrected for the finite cutoff."}, "values": {"volume_Å3_per_atom": 29.69, "density_g_per_cm3": 11.43, "formation_energy_eV_per_atom": 0.0, "band_gap_eV": 0.0, "magnetic_order": "none"}, "structure": {"cell": {"a": 3.512, "c": 5.558}, "sites": [["Tl", "2c", "1/3", "2/3", 0.25]], "relaxed_in": "optB86b-vdW", "starting_structure": "a measured one from the Crystallography Open Database", "before_relaxation": {"space_group": "P6_3/mmc", "cell": {"a": 3.456, "c": 5.525}, "sites": [["Tl", "2c", "1/3", "2/3", 0.25]]}}, "measured": ["Measured at 297 K: a = 3.456 Å and c = 5.525 Å (Wyckoff, Crystal Structures, volume 1, 1963; COD 9008519). The relaxed volume is 3.9% larger."], "notes_on_the_results": {"notes": ["Relaxed Tl: space group P6_3/mmc, 2 atoms in the primitive cell, 29.69 Å³ per atom, 11.43 g/cm³", "Neighbours: Tl has 12 Tl (6 at 3.44 and 6 at 3.51 Å) [anticuboctahedron].", "Formation energy: 0.000 eV per atom, from hcp Tl (space group P6_3/mmc).", "Magnetism: no moments survive from a start with parallel spins.", "Band gap (optB86b-vdW): none, so it is a metal. The density of states at the Fermi level, averaged over about 0.1 eV, is 0.41 per eV per atom."]}, "run_times": {"this_calculation": ["VASP, optB86b-vdW single point (2 atoms, 108 k-points, spin-polarised, light settings): 20 s on 16 vCPUs (AMD EPYC).", "The learned potential PET-OMat, finite-difference Hessian to precondition DFT's relaxation, 2 runs (2 atoms): 12 to 13 s each on 4 vCPUs (AMD EPYC).", "VASP, optB86b-vdW relaxation, 2 runs (2 atoms, 5 steps): 87 s (1,008 k-points) and 2.0 min (2,250 k-points) on 16 vCPUs (AMD EPYC).", "VASP, optB86b-vdW single point with band energies (2 atoms, 847 k-points, bands at 174 k-points): 34 s on 16 vCPUs (AMD EPYC).", "Together these used 71 vCPU-minutes."]}}